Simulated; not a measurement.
{"material": "amorphous Si₃₈Al₃₇Ca₂₅ oxide", "nominal_atomic_percent": {"Al": 14.42, "Ca": 9.75, "O": 61.01, "Si": 14.81}, "how_its_cells_were_made": "The learned potential PET-MAD-S 1.6 cooled 6 melts of about 100 atoms (starting temperature 4100 to 4300 K) at 90 to 94 K/ps, with its pressure corrected to DFT's, to 45% of their starting temperature, and then to 300 K in a few ps. VASP, in r²SCAN+rVV10 without spin, then relaxed each glass's atoms and volume at 0 K. Springs kept the hot anions from pairing. So fast a quench leaves more disorder than a real glass has, and the composition may really crystallise or unmix.", "cell": "Number 3 of 6. One cell's values scatter about the glass's.", "atoms_in_the_cell": {"Al": 16, "Ca": 10, "O": 64, "Si": 15}, "structure": {"method": "A learned potential's quench, last relaxed in r²SCAN+rVV10 by our DFT code.", "cubic_cell_side_angstrom": 11.247, "positions_angstrom": {"Al": [[5.58, 5.49, 3.32], [3.56, 11.11, 8.24], [0.49, 2.11, 2.47], [10.12, 0.35, 6.48], [4.13, 0.57, 11.09], [6.38, 0.69, 9.1], [5.66, 3.08, 10.65], [3.57, 9.49, 1.18], [2.77, 7.11, 6.93], [1.35, 1.4, 6.73], [5.02, 1.23, 2.16], [8.66, 4.45, 8.17], [10.6, 5.87, 4.72], [8.75, 9.83, 8.76], [3.35, 6.49, 1.5], [9.93, 5.26, 10.69]], "Ca": [[1.41, 2.45, 9.76], [8.81, 7.29, 2.4], [6.74, 10.92, 6.26], [8.6, 10.86, 3.19], [1.03, 8.31, 2.56], [5.58, 6.22, 6.97], [2.23, 5.17, 4.25], [8.96, 2.14, 0.11], [3.48, 3.46, 7.2], [0.38, 9.44, 8.01]], "O": [[7.59, 8.72, 3.61], [3.3, 5.6, 6.29], [9.69, 5.22, 3.29], [6.79, 5.99, 2.13], [11.03, 4.3, 0.43], [4.78, 2.06, 0.58], [4.62, 10.92, 1.31], [10.06, 2.46, 2.62], [2.58, 9.72, 8.68], [9.26, 8.42, 7.77], [3.35, 8.1, 2.12], [3.1, 10.64, 4.44], [1.17, 0.93, 3.51], [10.72, 2.04, 6.29], [10.9, 6.3, 9.73], [3.06, 8.4, 5.81], [1.3, 3.68, 2.53], [6.62, 1.36, 2.91], [5.91, 6.68, 4.59], [2.55, 1.87, 5.51], [5.39, 9.35, 4.84], [3.97, 9.0, 10.79], [2.5, 1.22, 8.11], [8.23, 3.21, 4.19], [9.1, 0.06, 0.98], [4.37, 10.6, 6.77], [6.4, 4.54, 11.13], [2.33, 3.89, 0.14], [0.05, 10.43, 10.89], [3.95, 5.55, 2.8], [5.76, 1.59, 7.73], [1.82, 7.7, 10.07], [7.89, 6.03, 7.7], [1.15, 7.13, 7.66], [2.42, 0.58, 10.73], [3.76, 1.61, 3.22], [1.6, 6.08, 1.44], [7.94, 3.05, 7.43], [5.58, 4.06, 6.8], [6.45, 1.92, 5.44], [9.02, 9.34, 10.41], [0.62, 6.84, 4.09], [9.88, 11.03, 8.16], [7.18, 8.1, 6.25], [7.2, 10.57, 8.46], [3.93, 6.01, 11.16], [6.9, 1.88, 10.25], [9.4, 6.79, 5.59], [0.23, 4.41, 5.25], [4.76, 0.15, 9.55], [10.13, 9.01, 1.67], [1.19, 3.17, 7.5], [8.68, 6.05, 0.42], [9.04, 4.04, 9.83], [8.18, 3.79, 1.61], [1.94, 10.22, 1.43], [8.85, 11.14, 5.39], [5.76, 3.8, 3.65], [2.14, 5.21, 9.25], [0.61, 11.06, 6.47], [0.53, 1.42, 0.84], [3.88, 7.47, 8.37], [4.25, 3.71, 9.65], [10.2, 4.58, 7.43]], "Si": [[6.74, 2.6, 4.0], [7.44, 5.12, 0.93], [9.14, 3.73, 2.97], [2.64, 0.96, 4.16], [6.48, 2.76, 6.88], [1.11, 6.53, 9.18], [3.9, 9.71, 5.49], [3.18, 8.44, 9.51], [6.55, 8.17, 4.7], [8.55, 7.3, 6.86], [9.83, 9.99, 0.37], [3.28, 4.81, 10.37], [1.22, 0.0, 0.42], [1.2, 4.54, 1.18], [11.13, 3.6, 6.61]]}}, "density": {"method": "The volume that VASP's r²SCAN+rVV10 gave after the learned potential's quench.", "known_error": "It was 4% from the measured density (root mean square) in 45 oxide glasses and dense films.", "g_per_cm3": 2.66}, "thermal_conductivity": {"method": "Calculated by the harmonic theory of Allen and Feldman, in r²SCAN+rVV10 without spin, by our plane-wave PAW DFT code. That relaxed the cell's atoms again at its volume, to 0.003 eV/Å, and found its force constants by perturbation theory, at 500 eV and Γ. They were interpolated to 4×4×4 wavevectors, with the long-ranged forces of the Born charges. A mode's diffusivity sums its couplings to the others by the heat flux, and we gave that sum's delta function a Gaussian's standard deviation of 1.3 meV, which is four spacings of the lower half of the modes. The modes have Bose–Einstein statistics, and the structure is frozen at every temperature. Anharmonicity, the long free paths of sound waves, any electrons' heat and a film's interfaces are left out.", "known_error": "It usually reads low, and it failed its check on films. For about 55 bulk oxide glasses at room temperature, it gave a median 0.8 of the measured value, and 0.65 to 1.1 for eight in ten. About a quarter of those were measured as diffusivities, which we multiplied by our own heat capacities. For 19 oxide and nitride films the median was 0.8 too, but that range was 0.5 to 1.6, and it predicted the changes between one laboratory's films no better than assuming none. In–Zn and In–Ga–Zn oxides read 0.45 to 0.75, and no oxide of Hf or Zr could be checked. Other temperatures are nearly unchecked, and the cold values can be much lower still, as Si₃N₄'s was at 100 K.", "at_300_k_w_per_m_k": 0.927, "along_x_y_and_z_at_300_k_w_per_m_k": [0.938, 0.933, 0.91], "by_temperature_w_per_m_k": {"100 K": 0.462, "150 K": 0.648, "200 K": 0.774, "250 K": 0.862, "300 K": 0.927, "400 K": 1.01, "500 K": 1.06, "600 K": 1.09}}, "dielectric_response": {"method": "Perturbation theory in r²SCAN+rVV10 by our DFT code, on a shifted 2×2×2 mesh, with the ions' part from the harmonic modes at Γ. One soft mode can dominate that part in a cell.", "known_error": "These weren't themselves checked against measurements. In 356 oxide cells both constants were a median 2% above those of a method in VASP, whose static constant erred by about 25% against measured oxides. That one was 1.6 to 1.8 times too high for five of nine films with much La or Zr, and only 0.4 to 0.6 of the four highest measured constants, those of Nb₂O₅, SrTa₂O₆, LaLuO₃ and a bismuth borate.", "electronic_dielectric_constant": 2.53, "static_dielectric_constant": 7.6, "mean_born_charges_e": {"Al": 2.59, "Ca": 2.35, "O": -1.73, "Si": 3.05}}, "run_times": ["r²SCAN+rVV10 relaxation, perturbation theory with a field and Allen–Feldman sums in our DFT code (105 atoms): 410 s on 16 vCPUs (AMD EPYC)."]}